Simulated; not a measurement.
{"property": "adsorption energy", "adsorbate": "NH3", "adsorbate_name": "ammonia", "adsorbate_formula": "H3N", "surface": "bare α-Al₂O₃(0001)", "series": ["Adsorption of the hydrides of C, N, O and F on bare α-Al₂O₃(0001), changing the element", "Adsorption of the hydrides of group 15 on bare α-Al₂O₃(0001), changing the element", "Adsorption of ammonia and the methylamines on bare α-Al₂O₃(0001), changing the number of methyl groups", "Adsorption of ammonia and the primary amines, RNH2, on bare α-Al₂O₃(0001), changing the group R", "Adsorption of NHx on bare α-Al₂O₃(0001), changing the number of H", "Adsorption of NH3 on bare oxides, changing the oxide", "Adsorption of NH3 on bare Al₂O₃, changing its form and face", "Adsorption of NH3 on α-Al₂O₃(0001), changing how the surface is ended"], "definition": "The energy of the slab with one adsorbate, less those of the relaxed clean slab and the free adsorbate, so that a negative one means binding. It has no zero-point, thermal or spin–orbit term.", "method": "Plane-wave PAW DFT, with a dipole correction and Gaussian smearing of 0.01 eV, extrapolated to none. r²SCAN+rVV10 relaxed the slabs at a cutoff of 570 eV with the Γ point. rev-vdW-DF2, RPBE-D3, HSE06-D3 and ωB97M-V are self-consistent single points on those structures, at 510 eV (570 for ωB97M-V). D3 is the dftd3 library's, with zero damping for RPBE and Becke–Johnson damping for HSE06. The free adsorbate is in a box, at Γ. The DFT code's cutoffs are the middle of a smooth edge, and its single points have its search for lower electronic states. The slab's runs have no spin, and that with the adsorbate was tested for a magnetic state.", "slab": "The slab was cut from the bulk crystal, with 4 Al–O₃–Al layers, of which the lowest is held. Its back is bare and relaxed. Its cell has 56 Al and 84 O, and one adsorbate on one side, which is 0.73 per nm².", "search": "The learned potential PET-MAD with D3 proposed poses from 80 starts and 48 further moves. DFT took a few steps in 3 trials, and went on to relax 2. The search was for the whole molecule, and didn't look for its reactions, whose products may lie much lower. Starts were put in contact, so a barrier may lie between the gas and a structure here.", "known_errors": "Against 25 measured energies of small molecules on bare MgO, TiO₂ and ZnO, r²SCAN+rVV10 passed our check. It missed them by 0.12 eV on average (20% of their mean), always binding too strongly, and changes between like cases by 0.08 eV (23%). The other methods' errors in the energies were 9% in rev-vdW-DF2, 17% in RPBE-D3, 24% in HSE06-D3 and 19% in ωB97M-V. In 76 adsorptions of molecules on silicon and, less often, its oxide and nitride, mostly weak ones, the mean differences from our values corrected to CCSD(T) were 8% (0.05 eV) for r²SCAN+rVV10, 10% for rev-vdW-DF2, 12% for ωB97M-V, 15% for RPBE-D3 and 17% for HSE06-D3. In 70 random cases, two searches that were at least as thorough as this one differed by over 0.05 eV in five (by up to 1.2 eV, or about 50%), and in a sixth only one of them found a minimum with the molecule whole. So a lower structure is missed in a few per cent or more. In 25 cases, 1.3 to 2 times the area moved the energy by 0.02 eV on average (1%), and 0.19 at most. In 27 cases on nine crystalline faces, a slab half as thick again moved it by 0.01 eV on average (1%) and 0.08 at most, but on rutile TiO₂(110) the thickness moved it by up to 0.3 eV (12%).", "adsorption_energy_eV": {"r²SCAN+rVV10": -1.83, "rev-vdW-DF2": -1.68, "RPBE-D3": -1.58, "HSE06-D3": -1.84, "ωB97M-V": -1.78}, "agreement": "The 5 functionals agree on the sign. They span 0.26 eV, or 14% of r²SCAN+rVV10's value.", "log10_of_the_desorption_rate_per_s": {"about": "Only an estimate, which takes the binding energy for the barrier. Its prefactor of 1e15 per second is assumed, and could be off by two or three powers of ten. Each 0.1 eV of error in the energy is about another, and r²SCAN+rVV10 mostly binds too strongly, so the true rate is probably higher, and may lie outside the range. A reaction may come first.", "150 °C": {"r²SCAN+rVV10": -7, "range_over_the_functionals": [-7, -4]}, "300 °C": {"r²SCAN+rVV10": -1, "range_over_the_functionals": [-1, 1]}}, "in_r²SCAN+rVV10": {"geometry": {"about": "A bond here is a distance within 0.4 Å of the sum of two covalent radii, or 0.3 Å with H.", "binding": "Its N is bonded to 1 Al of the surface.", "bonds_to_the_surface": {"adsorbate N (which had bonds to 3 H) to surface Al (which had bonds to 3 O)": {"ang": [1.97], "bond_index_ICOBI": [0.41]}}, "height_of_its_lowest_N_over_the_outermost_Al_and_O_ang": 2.37, "its_most_changed_bonds_free_and_adsorbed_ang": {"N–H": [[1.013, 1.016], [1.013, 1.015], [1.013, 1.015]]}, "angles_free_and_adsorbed_deg": {"at its bonded N": [[106.4, 106.5, 106.5], [108.3, 108.4, 108.4]]}, "largest_move_in_the_slab_but_for_H_ang": {"Al": 0.29}, "shortest_distance_to_its_periodic_images_ang": 11.01}, "parts_of_the_energy_eV": {"straining_the_slab": 0.28, "straining_the_adsorbate": 0.01, "joining_the_two_in_those_shapes": -2.12}, "rVV10's_term_within_the_whole_eV": -0.11, "bader_charges_e": {"net_on_the_adsorbate's_atoms": 0.04, "at_its_closest_bonds_before_and_after": {"adsorbate N (which had bonds to 3 H)": [-1.05, -1.23], "surface Al (which had bonds to 3 O)": [2.55, 2.57]}}, "dipole_of_the_free_adsorbate_debye": 1.5, "shift_of_the_vacuum_level_on_adsorption_eV": -0.82, "vibrations": {"about": "Harmonic and unscaled. The slab is fixed but for atoms bonded to the adsorbate (unless 6.5 or more times as heavy as their partner), so some modes are partly the slab's. The zero-point change is with all of it fixed. The adsorbed list has only modes with over 12% of their kinetic energy on the adsorbate. Modes against the surface are rough, and those under 100 cm⁻¹ aren't listed.", "free_per_cm": [3594, 3594, 3467, 1668, 1667, 1039], "adsorbed_per_cm": [3567, 3564, 3447, 1644, 1643, 1245, 705, 705, 547, 542, 541, 271], "change_of_zero_point_energy_on_adsorption_eV": 0.12}, "structure": {"about": "In Å, from the slab's nearest atom, with z along the outward normal.", "cell_ang": [[12.576, 0.0, 0.0], [-6.288, 10.891, 0.0], [0.0, 0.0, 24.0]], "adsorbate": ["N 0.02 0.00 1.97", "H -0.90 0.22 2.35", "H 0.68 0.70 2.31", "H 0.31 -0.90 2.33"], "nearest_atoms_of_the_slab": ["Al 0.00 0.00 0.00", "O 1.55 -0.58 -0.45", "O -0.27 1.63 -0.45", "O -1.28 -1.05 -0.45", "O 2.29 2.04 -0.41", "O 0.62 -3.00 -0.41", "O -2.91 0.96 -0.41", "Al 2.67 0.51 -1.29", "Al -0.89 -2.57 -1.29", "Al -1.78 2.06 -1.29"]}}, "orbital_levels_from_the_vacuum_eV": {"about": "A thin slab's edges differ from a thick crystal's, and may be those of either face. An empty level within 1.2 eV of the vacuum is left out.", "r²SCAN+rVV10": {"clean_slab_over_the_whole_zone": {"highest_filled": -6.63, "lowest_empty": -1.29}, "free_adsorbate": {"highest_filled": -6.49}, "with_the_adsorbate_on_the_mesh": {"highest_filled": -5.78, "shares_of_those_on_the_adsorbate": [0.0]}}, "HSE06": {"clean_slab_over_the_whole_zone": {"highest_filled": -7.37}, "free_adsorbate": {"highest_filled": -7.36}, "with_the_adsorbate_on_the_mesh": {"highest_filled": -6.53, "shares_of_those_on_the_adsorbate": [0.0]}}}, "runs_below": "They are those on the slab with its adsorbate, and any that ran out of memory. The references' had like inputs, and are left out with their warnings. The first steps were stopped after six on purpose, which the DFT code can call a failure.", "run_times": ["search for poses with the learned potential PET-MAD-S 1.6.0 and D3 (144 atoms): 1,030 s on 16 vCPUs (AMD EPYC).", "r²SCAN+rVV10 first steps from several poses in the DFT code (144 atoms): 232 s on 8 vCPUs (AMD EPYC).", "r²SCAN+rVV10 relaxation, 2 runs (144 atoms): 38 to 130 s each on 8 vCPUs (AMD EPYC).", "r²SCAN+rVV10 forces at displaced structures, for vibrations, in the DFT code (144 atoms): 940 s on 8 vCPUs (AMD EPYC).", "r²SCAN+rVV10 single point (144 atoms): 203 s on 8 vCPUs (AMD EPYC).", "rev-vdW-DF2 and RPBE single points (144 atoms): 39 s on 8 vCPUs (AMD EPYC).", "HSE06 single point (144 atoms): 17 s on one H200.", "ωB97M-V single point (144 atoms): 24 s on one H200."]}